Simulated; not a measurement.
{"formula": "Zn3Ga2Cr12Se24", "space_group": "I-4m2", "property": "relaxed structure and formation energy", "method": {"name": "r²SCAN", "program": "dft", "known_error": "On compounds other than oxides and halides in our tests, it missed measured formation enthalpies by 0.06 eV per atom and volumes by 1.6% on average. Its competing phases and elements may have used any of our builds. Put on one zero, their energies agreed within 0.13 meV per atom in nine of ten, but about one magnetic run in fifty ended in another state."}, "notes": ["A learned potential took the relaxation's first steps, and DFT finished it. No distortion of lower symmetry was looked for, except any that an order of spins or orbitals brings, so the crystal may be unstable against one.", "The hull is built from a list of measured and predicted phases of these elements, in the same method. Most of those were relaxed by a learned potential and then loosely by DFT, which in a few left the potential's cell as it was.", "In our tests the cohesive energies of 22 transition metals missed by 0.4 eV per atom on average, and a compound carries its elements' errors in proportion.", "A label such as Zn1 counts that element's sites, in the structure's order.", "Our list of phases has no other structure of this formula, so none was compared.", "The relaxed crystal is itself among the listed phases, one from the Materials Project.", "r²SCAN can choose the wrong magnetic order, or give one to a crystal that really has none."], "caution": "Some of these results are doubtful; see the notes after them.", "structure": {"cell": {"a": 7.445, "c": 31.56}, "sites": [["Zn", "2a", 0, 0, 0], ["Zn", "4f", 0, 0.5, 0.0828], ["Ga", "4e", 0, 0, 0.331], ["Cr", "8i", 0.237, 0, 0.793], ["Cr", "8i", 0.2462, 0, 0.1266], ["Cr", "8i", 0.2497, 0, 0.4583], ["Se", "8i", 0.2311, 0, 0.5383], ["Se", "8i", 0.231, 0, 0.8724], ["Se", "8i", 0.2338, 0, 0.2053], ["Se", "8i", 0.2696, 0, 0.0452], ["Se", "8i", 0.2664, 0, 0.3771], ["Se", "8i", 0.2689, 0, 0.7117]], "relaxed_in": "r²SCAN", "before_relaxation": {"source": "a calculated one from the Materials Project", "space_group": "I-4m2", "cell": {"a": 7.497, "c": 31.776}, "sites": [["Zn", "2a", 0, 0, 0], ["Zn", "4f", 0, 0.5, 0.083], ["Ga", "4e", 0, 0, 0.3321], ["Cr", "8i", 0.2374, 0, 0.7929], ["Cr", "8i", 0.2457, 0, 0.1263], ["Cr", "8i", 0.25, 0, 0.4585], ["Se", "8i", 0.2292, 0, 0.5382], ["Se", "8i", 0.2295, 0, 0.8719], ["Se", "8i", 0.2312, 0, 0.2048], ["Se", "8i", 0.2715, 0, 0.0453], ["Se", "8i", 0.2707, 0, 0.3781], ["Se", "8i", 0.271, 0, 0.712]]}}, "values": {"formation_energy_eV_per_atom": -0.841, "energy_above_hull_meV_per_atom": 1, "cohesive_energy_eV_per_atom": 3.59, "band_gap_eV": 0.33, "density_g_per_cm3": 5.42, "volume_Å3_per_atom": 21.33, "magnetic_order": "ferromagnetic", "kind_of_order_is_decided_in_this_method": true, "net_moment_μB_per_formula_unit": 36.0, "dimensions_of_bonding": 3, "is_polar": false, "nearest_neighbours_Å": {"Ga–Se": 2.41, "Zn–Se": 2.45, "Cr–Se": 2.48}, "neighbours": {"Zn1 and Zn2": "4 Se at 2.45 to 2.46 Å [ZnSe₄ tetrahedron]", "Ga": "4 Se (2 at 2.41 and 2 at 2.46 Å) [GaSe₄ tetrahedron]", "Cr1, Cr2 and Cr3": "6 Se at 2.48 to 2.61 Å [CrSe₆ octahedron, angles 82 to 95°]", "Se1, Se2 and Se4": "1 Zn at 2.45 to 2.46 Å and 3 Cr at 2.51 to 2.58 Å", "Se3": "3 Cr at 2.48 Å", "Se5 and Se6": "1 Ga at 2.41 to 2.46 Å and 3 Cr at 2.56 to 2.61 Å"}, "shortest_distances_of_other_pairs_Å": {"Cr–Cr": 3.53}, "lowest_mixture_of_other_formulas": [{"formula": "ZnCr2Se4", "space_group": "Fd-3m", "share_of_atoms": 0.512, "formation_energy_eV_per_atom": -0.869, "structure_is_from": "the Materials Project"}, {"formula": "Cr2Se3", "space_group": "R-3", "share_of_atoms": 0.244, "formation_energy_eV_per_atom": -0.834, "structure_is_from": "the Materials Project"}, {"formula": "GaCrSe3", "space_group": "Pnma", "share_of_atoms": 0.244, "formation_energy_eV_per_atom": -0.795, "structure_is_from": "the Materials Project"}], "energy_above_that_mixture_meV_per_atom": 1}, "notes_on_the_results": {"notes": ["Through its 4 Se, each Zn shares corners with 12 Cr. Through its 4 Se, Ga shares corners with 12 Cr. Through its 6 Se, Cr1 shares edges with 6 Cr, and corners with 1 Zn and 3 Ga. Through its 6 Se, Cr2 shares edges with 6 Cr, and corners with 3 Zn and 2 Ga. Through its 6 Se, Cr3 shares edges with 6 Cr, and corners with 5 Zn and 1 Ga.", "The formation energy is relative to hcp Zn, α-Ga, antiferromagnetic bcc Cr and trigonal Se.", "Whether the band gap is direct is left open, since the calculated cell is nearly 3 copies of a smaller one, whose bands it folds together.", "Without a U, the gap in r²SCAN of a compound with moments on an open d shell can be several times too narrow."]}, "run_times": {"relaxation_and_ground_state": ["The learned potential PET-OMat, first guess at the structure, which DFT may not use (41 atoms): 13 s on 4 vCPUs (AMD EPYC).", "r²SCAN single point, 2 runs (41 atoms): 21 s (25 k-points, light settings) and 3.0 min (9 k-points, spin-polarised) on 4 vCPUs.", "r²SCAN single point, 73 runs (spin-polarised): from 26 s (41 atoms, 25 k-points, light settings) to 5.1 min (82 atoms, 32 k-points) on 16 vCPUs, summing to 82 min.", "r²SCAN relaxation, 2 runs (41 atoms, 25 k-points, spin-polarised): 1.7 min (5 steps) and 2.2 min (6 steps) on 16 vCPUs (Intel Xeon).", "r²SCAN single point with band energies, 2 runs (41 atoms, 64 k-points, spin-polarised): 2.9 min (bands at 12 k-points) and 4.4 min (bands at 39 k-points) on 16 vCPUs (Intel Xeon).", "Together these used 25 vCPU-hours."]}}